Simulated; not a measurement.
{"formula": "Ti3NiIr2Zn2Al", "space_group": "Amm2", "property": "Bader charges", "method": {"name": "r²SCAN, with Bader's analysis of the density", "program": "our DFT code", "known_error": "In our tests on over 100 crystals, our DFT code's and VASP's mean charges of an element differed by 0.01 e in the median, and by about 0.3 e at most, in perchlorates, where our DFT code's match a calculation with all the electrons."}, "notes": ["A Bader charge is not an oxidation state: in a salt it's usually smaller, and in an alloy it also counts how the atoms share the space.", "Our own script averages the atoms' charges, and gives any maximum of the density on a bond between two like atoms of a non-metal or metalloid to those atoms.", "Electrons between the atoms, as in an electride, count as an atom's unless the density has a maximum there.", "The values leave out spin–orbit coupling."], "caution": "The crystal's structure or ground state is in some doubt; see the notes after the results.", "structure": {"cell": {"a": 2.938, "b": 12.421, "c": 7.13}, "sites": [["Ti", "2a", 0, 0, 0], ["Ti", "4d", 0, 0.1974, 0.4292], ["Ni", "2a", 0, 0, 0.618], ["Ir", "4e", 0.5, 0.1632, 0.1242], ["Zn", "4e", 0.5, 0.1363, 0.7543], ["Al", "2b", 0.5, 0, 0.3544]], "relaxed_in": "r²SCAN", "starting_structure": "a calculated one from the Open Quantum Materials Database"}, "values": {"mean_charges_e": {"Ti": 1.46, "Ni": -1.54, "Ir": -2.15, "Zn": -0.09, "Al": 1.64}, "mean_basin_volumes_Å3": {"Ti": 9.8, "Ni": 17.9, "Ir": 23.8, "Zn": 13.8, "Al": 7.5}}, "ground_state": {"method": "r²SCAN", "program": "our DFT code", "energy_above_hull_meV_per_atom": 30, "magnetic_order": "ferromagnetic", "kind_of_order_is_decided_in_this_method": false}, "notes_on_the_results": {"notes": ["The remaining notes are on the crystal's structure and ground state.", "The magnetic order is undecided, since the lowest states are too close to rank with confidence. DFT often gives a metal weak moments that the real one lacks, so this one's may not be real."]}, "run_times": {"this_property": ["Our DFT code, r²SCAN single point with Bader charges (9 atoms, 660 k-points, spin-polarised): 61 s on 16 vCPUs (AMD EPYC)."]}}